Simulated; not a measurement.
{"formula": "Ba4Sn3O10", "space_group": "I4/mmm", "property": "Bader charges", "method": {"name": "r²SCAN, with Bader's analysis of the density", "program": "our DFT code", "known_error": "In our tests on over 100 crystals, our DFT code's and VASP's mean charges of an element differed by 0.01 e in the median, and by about 0.3 e at most, in perchlorates, where our DFT code's match a calculation with all the electrons."}, "notes": ["A Bader charge is not an oxidation state: in a salt it's usually smaller, and in an alloy it also counts how the atoms share the space.", "Our own script averages the atoms' charges, and gives any maximum of the density on a bond between two like atoms of a non-metal or metalloid to those atoms.", "The values leave out spin–orbit coupling.", "The remaining notes are on the crystal's structure and ground state.", "The gap of an oxide of Zn, Cd, In or tetravalent Sn in r²SCAN is often half the real one."], "structure": {"cell": {"a": 4.143, "c": 29.83}, "sites": [["Ba", "4e", 0, 0, 0.2969], ["Ba", "4e", 0, 0, 0.4313], ["Sn", "2a", 0, 0, 0], ["Sn", "4e", 0, 0, 0.1388], ["O", "4c", 0, 0.5, 0], ["O", "4e", 0, 0, 0.0692], ["O", "4e", 0, 0, 0.2078], ["O", "8g", 0, 0.5, 0.1379]], "relaxed_in": "r²SCAN", "starting_structure": "a calculated one from the Alexandria database"}, "values": {"mean_charges_e": {"Ba": 1.57, "Sn": 2.56, "O": -1.4}, "mean_basin_volumes_Å3": {"Ba": 22.7, "Sn": 9.6, "O": 13.7}}, "ground_state": {"method": "r²SCAN", "program": "our DFT code", "energy_above_hull_meV_per_atom": 0, "magnetic_order": "none"}, "run_times": {"this_property": ["Our DFT code, r²SCAN single point with Bader charges (17 atoms, 243 k-points): 11 s on 4 vCPUs (AMD EPYC)."]}}